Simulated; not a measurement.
{"formula": "Cu2InAlSe3S", "space_group": "P1", "property": "piezoelectric response", "method": {"name": "r²SCAN, from the Berry phases and stresses of strained cells, the Born charges and the vibrations at Γ, at 0 K", "program": "dft", "known_error": "In our tests of r²SCAN on three crystals like wurtzite, d₃₃ was 2 to 20% from the measured one, and a soft crystal's coefficients, or those whose electrons' and atoms' parts largely cancel, can be much further off."}, "notes": ["The coefficients are the independent ones of one domain, in Voigt's notation, with x along a and y in the plane of a and b. e is for a held strain, and d for a free crystal.", "The remaining notes are on the crystal's structure and ground state.", "r²SCAN puts Cu's and Ag's filled d levels too high, so such a compound's gap is typically 0.6 to 1.1 eV too narrow, and can close."], "caution": "Some of these results are doubtful; see the notes after them.", "structure": {"cell": {"a": 5.62, "b": 5.626, "c": 6.855, "alpha": 113.94, "beta": 113.94, "gamma": 90.16}, "sites": [["Cu", "1a", 0, 0, 0], ["Cu", "1a", 0.2374, 0.7029, 0.472], ["In", "1a", 0.7251, 0.2295, 0.4848], ["Al", "1a", 0.4758, 0.473, 0.9921], ["Se", "1a", 0.1289, 0.624, 0.7517], ["Se", "1a", 0.5946, 0.0918, 0.7514], ["Se", "1a", 0.8626, 0.8275, 0.2236], ["S", "1a", 0.3441, 0.3604, 0.2231]], "relaxed_in": "r²SCAN", "starting_structure": "a calculated one from the Open Quantum Materials Database"}, "values": {"largest_longitudinal_e_C_per_m2": 0.2, "largest_longitudinal_d_pC_per_N": 2.3, "largest_shear_d_pC_per_N": 4.2, "size_of_hydrostatic_d_pC_per_N": 0.7, "largest_longitudinal_g_mV_m_per_N": 24.8, "largest_thickness_coupling_k2_percent": 0.3, "largest_shear_thickness_coupling_k2_percent": 0.7, "largest_clamped_film_e31f_C_per_m2": 0.16, "largest_harvesting_figure_GPa": 0.3, "e_C_per_m2": {"e11": 0.05, "e12": 0.06, "e13": 0.04, "e14": 0.11, "e15": -0.01, "e16": 0.02, "e21": 0.0, "e22": -0.01, "e23": -0.03, "e24": 0.01, "e25": 0.13, "e26": 0.03, "e31": 0.01, "e32": 0.0, "e33": 0.0, "e34": -0.01, "e35": 0.0, "e36": 0.15}, "d_pC_per_N": {"d11": 0.3, "d12": 0.6, "d13": -0.2, "d14": 2.8, "d15": -0.4, "d16": 0.4, "d21": 0.3, "d22": 0.1, "d23": -0.5, "d24": 0.2, "d25": 3.4, "d26": 1.0, "d31": 0.2, "d32": -0.2, "d33": 0.0, "d34": -0.2, "d35": 0.1, "d36": 3.9}}, "ground_state": {"method": "r²SCAN", "program": "dft", "energy_above_hull_meV_per_atom": 24, "magnetic_order": "none"}, "notes_on_the_results": {"notes": ["Elastic constants, with the atoms free and no field: C₁₁ = 91.5, C₁₂ = 56.6, C₁₃ = 58.5, C₂₂ = 92.6, C₂₃ = 58.4, C₃₃ = 92.7, C₄₄ = 38.5, C₅₅ = 39.3 and C₆₆ = 37.9 GPa, among others.", "The longitudinal e is largest in size along (x, y, z) = (−0.60, 0.59, 0.55), at −0.20 C/m². Of that, +0.65 comes from the electrons with the atoms held, and −0.85 from the atoms' shifts.", "A plate's most nearly longitudinal thickness vibration has a coupling k² of up to 0.3%, with the plate's normal along (x, y, z) = (−0.61, 0.59, 0.53). Along it, the static permittivity with the cell held is 10.5, and the stiffness against stretching is 120 GPa. A shear thickness vibration's k² is up to 0.7%, with the normal along (x, y, z) = (0.02, 0.75, 0.66). Its motion is along (x, y, z) = (1.00, −0.01, −0.04), with an e of 0.16 C/m² in size and a stiffness at zero field of 37.8 GPa. The static permittivity along that normal is 10.7.", "In a film that its substrate holds in the plane, the transverse coefficient e₃₁,f, which is the charge on its faces for a stretch in the plane, is up to 0.16 C/m² in size, with the film's normal along (x, y, z) = (0.63, −0.51, 0.58). With that normal, e₃₁,f is +0.16 C/m² for a stretch along (x, y, z) = (0.78, 0.41, −0.47), against +0.14 for one across that. Of the +0.16, −0.57 comes from the electrons with the atoms held, and +0.73 from the atoms' shifts. The harvesting figure e₃₁,f²/ε is up to 0.3 GPa, with the normal along (x, y, z) = (0.63, −0.52, 0.58), where the film's relative permittivity is 10.5.", "In size, the largest longitudinal d is 2.3 pC/N, along (x, y, z) = (0.62, 0.62, 0.48). The largest voltage coefficient g of a plate with electrodes on its faces, which is d over the free crystal's permittivity, both along its normal, is 24.8 mV m/N, along (x, y, z) = (0.62, 0.62, 0.47). The largest shear coefficient of any cut is 4.2 pC/N in size, with the field along (x, y, z) = (0.05, 0.75, 0.66), and the shear in a plane that contains the field. The hydrostatic coefficient, which is the polarisation that an equal pressure on all sides gives, is 0.7 pC/N in size.", "The electrons' and the atoms' parts largely cancel, so e and the figures that follow from it are rough."]}, "run_times": {"this_property": ["r²SCAN DFPT Γ-point phonons, permittivity and Born charges with their ground state (8 atoms, 150 k-points, further k-points of its own for the field's response): 2.6 min on 16 vCPUs (AMD EPYC).", "r²SCAN single point with Berry-phase polarisation, 13 runs (8 atoms, 448 k-points): 45 to 73 s each on 16 vCPUs (AMD EPYC), summing to 13 min.", "Together these used 4.2 vCPU-hours."]}}